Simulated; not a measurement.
{"formula": "Ba2MgAsP", "space_group": "Cmc2_1", "property": "effective masses", "method": {"name": "r²SCAN+rVV10 without spin–orbit coupling or phonons, as the bare bands' conductivity masses, averaged over each edge's carriers at 300 K", "program": "The DFT code and BoltzTraP2 26.3.1", "known_error": "In our tests against HSE06 with spin–orbit coupling, r²SCAN's mean masses were 8% off for the electrons of 12 semiconductors and 13% off for the holes of nine, which were mostly too light."}, "notes": ["A carrier's mass is the harmonic mean over directions.", "The distance to the next band is the least at one k-point, among the states within 0.1 eV of the edge.", "Coordinates of k are in the reciprocal axes of the conventional cell."], "caution": "The crystal's structure or ground state is in some doubt; see the notes after the results.", "structure": {"cell": {"a": 4.509, "b": 17.039, "c": 8.137}, "sites": [["Ba", "4a", 0, 0.0446, 0], ["Ba", "4a", 0, 0.2064, 0.3359], ["Mg", "4a", 0, 0.4058, 0.1432], ["As", "4a", 0, 0.4427, 0.8047], ["P", "4a", 0, 0.1666, 0.7128]], "relaxed_in": "r²SCAN+rVV10", "starting_structure": "a calculated one from the Open Quantum Materials Database"}, "values": {"electron_mass_mₑ": 0.46, "electron_masses_by_direction_mₑ": {"along a": 0.24, "along c": 0.76, "along b": 0.97}, "electron_density_of_states_mass_mₑ": 0.54, "effective_density_of_conduction_states_at_300_K_per_cm3": 1e+19, "conduction_bottom_at": "zone-boundary point k = (0, 1, 0)", "distance_to_the_next_conduction_band_eV": 0.58, "hole_mass_mₑ": 0.7, "hole_masses_by_direction_mₑ": {"along a": 0.34, "along b": 1.4, "along c": 1.4}, "hole_density_of_states_mass_mₑ": 0.78, "effective_density_of_valence_states_at_300_K_per_cm3": 1.7e+19, "valence_top_at": "Γ", "distance_to_the_next_valence_band_eV": 0.19}, "ground_state": {"method": "r²SCAN+rVV10", "program": "dft", "energy_above_hull_meV_per_atom": 1, "magnetic_order": "none"}, "notes_on_the_results": {"notes": ["The remaining notes are on the crystal's structure and ground state.", "At its size, the gap in r²SCAN+rVV10 is typically 20 to 40% too narrow, by our tests, and can be under half the real one."]}, "run_times": {"this_property": ["r²SCAN+rVV10 single point with band energies (10 atoms, 45 k-points, bands at 40 k-points): 20 s on 4 vCPUs (AMD EPYC).", "r²SCAN+rVV10 single point with band energies, 5 runs (10 atoms, 45 k-points): from 13 s (bands at 182 k-points) to 25 s (bands at 320 k-points) on 16 vCPUs (AMD EPYC), summing to 89 s.", "BoltzTraP2, band interpolation and Boltzmann transport (10 atoms, 5 bands, 451 irreducible k-points): 10 s on 4 vCPUs (AMD EPYC).", "Together these used 26 vCPU-minutes."]}}